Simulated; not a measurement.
{"formula": "Pd2ZrAl", "space_group": "Fm-3m", "property": "relaxed structure and ground state", "method": {"name": "MS2", "program": "VASP 6.6.1", "in_general": "The crystal is relaxed with density functional theory in VASP, a plane-wave PAW code, using MS2, a meta-GGA functional, with spin. DFT starts from a learned potential's guess (PET-MAD or PET-OMat) where that lies near the starting structure, and from the starting structure too where the guess goes far. A few collinear magnetic orders are tried wherever a moment survives, and the relaxation keeps the starting symmetry unless such an order lowers it. All this is at 0 K, for perfectly ordered crystals, without zero-point energy, spin–orbit coupling, a Hubbard U or long-range dispersion forces. VASP gives the energies, forces and stresses, and our own optimiser moves the atoms and the cell, with the stress corrected for the finite cutoff. In our tests, runs on one structure settled in states up to 0.17 eV per atom apart, and volumes were up to 8% too small."}, "structure": {"cell": {"a": 6.403}, "sites": [["Pd", "8c", 0.25, 0.25, 0.25], ["Zr", "4a", 0, 0, 0], ["Al", "4b", 0.5, 0.5, 0.5]], "relaxed_in": "MS2", "starting_structure": "a calculated one from the Materials Project", "before_relaxation": {"space_group": "Fm-3m", "cell": {"a": 6.425}, "sites": [["Pd", "8c", 0.25, 0.25, 0.25], ["Zr", "4a", 0, 0, 0], ["Al", "4b", 0.5, 0.5, 0.5]]}}, "values": {"volume_Å3_per_atom": 16.4, "density_g_per_cm3": 8.38, "formation_energy_eV_per_atom": -0.825, "band_gap_eV": 0.0, "magnetic_order": "none"}, "notes_on_the_results": {"notes": ["Relaxed Pd₂ZrAl: space group Fm-3m, 4 atoms in the primitive cell, 16.40 Å³ per atom, 8.38 g/cm³", "Neighbours: Pd has 4 Zr at 2.77 Å, 4 Al at 2.77 Å and 6 Pd at 3.20 Å. Zr has 8 Pd at 2.77 Å and 6 Al at 3.20 Å. Al has 8 Pd at 2.77 Å and 6 Zr at 3.20 Å.", "Formation energy: −0.825 eV per atom, from fcc Pd (space group Fm-3m, ferromagnetic in MS2, unlike the real metal), hcp Zr (space group P6_3/mmc) and fcc Al (space group Fm-3m).", "Magnetism: no moments. No lower state came from starting with parallel spins.", "Band gap (MS2): none, so it is a metal. The density of states at the Fermi level, averaged over about 0.1 eV, is 0.67 per eV per atom."]}, "run_times": {"this_calculation": ["VASP, MS2 single point, 3 runs (4 atoms, light settings): from 44 s (7×7×7 k-mesh) to 84 s (7×7×7 k-mesh, spin-polarised) on 4 vCPUs (Intel Xeon), summing to 3.3 min.", "The learned potential PET-OMat, finite-difference Hessian to precondition DFT's relaxation, 2 runs (4 atoms): 9 s each on 4 vCPUs.", "VASP, MS2 relaxation (4 atoms, 7×7×7 k-mesh, 3 steps): 2.9 min on 4 vCPUs (Intel Xeon).", "VASP, MS2 relaxation (4 atoms, 12×12×12 k-mesh, 3 steps): 2.4 min on 16 vCPUs (AMD EPYC).", "VASP, MS2 single point with band energies (4 atoms, 9×9×9 k-mesh, bands at 72 k-points): 2.6 min on 4 vCPUs (Intel Xeon).", "Together these used 74 vCPU-minutes."]}}